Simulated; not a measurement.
{"formula": "La6SnP4", "space_group": "Cmcm", "property": "surface energy and work function", "of": {"face": "(0 0 1)", "termination": "half a plane of LaSn, with La at 1.98 Å beneath it as cut"}, "method": {"name": "r²SCAN+rVV10 on a slab", "program": "dft", "known_error": "In our r²SCAN tests on four faces of Fe and Ni, work functions were 0.25 to 1.0 eV too low, and Fe's mean surface energy matched measurement; other magnets' are untested."}, "notes": ["The slab was started in the crystal's magnetic order, and no other was tried at the face.", "The surface stress is rough: in our test on one face of a metal, it went from 0.8 to 1.9 N/m with the mesh and the thickness.", "The cut leaves half of one plane on each side, and a face that ends in a whole plane can have very different values.", "The cut breaks 9.9 La–Sn (3.38 to 3.99 Å), 3.3 La–La (3.96 Å) and 3.3 La–P (2.93 Å) bonds per nm², for the two new faces together.", "The slab is bare and stoichiometric. A learned potential (PET-OMat) chose its cut and starting positions, from which r²SCAN+rVV10 relaxed it. A reconstruction may have been missed, and no other thickness was tried.", "The values leave out spin–orbit coupling.", "The remaining notes are on the crystal's structure and ground state.", "r²SCAN+rVV10 can give a metal moments that are too large, or that the real one lacks, and can choose the wrong order."], "caution": "The crystal's structure or ground state is in some doubt; see the notes after the results.", "values": {"surface_energy_J_per_m2": 1.06, "work_function_eV": 3.19, "tensile_surface_stress_averaged_over_directions_N_per_m": 0.4, "outer_atoms_move_out_from_slab_middle_A": {"La": -0.06, "Sn": -0.52}}, "structure": {"cell": {"a": 4.307, "b": 14.048, "c": 21.86}, "sites": [["La", "4a", 0, 0, 0], ["La", "4c", 0, 0.1648, 0.25], ["La", "8f", 0, 0.2737, 0.5818], ["La", "8f", 0, 0.4572, 0.1595], ["Sn", "4c", 0, 0.8371, 0.25], ["P", "8f", 0, 0.0908, 0.1245], ["P", "8f", 0, 0.3621, 0.0416]], "relaxed_in": "r²SCAN+rVV10", "starting_structure": "a calculated one from the Alexandria database", "slab": {"atoms": 44, "thickness_A": 21.9, "surface_cell": {"a": 4.31, "b": 14.05, "gamma": 90.0}}}, "ground_state": {"method": "r²SCAN+rVV10", "program": "dft", "energy_above_hull_meV_per_atom": 2, "magnetic_order": "ferromagnetic", "kind_of_order_is_decided_in_this_method": false}, "notes_on_the_results": {"notes": ["Another cut of this face gives 1.0 J/m², as the mean of its two sides.", "The remaining notes are on the crystal's structure and ground state.", "The magnetic order is undecided, since a rougher run with opposed spins, which are slight within the atomic spheres, ended near or below parallel spins and wasn't followed up."]}, "run_times": {"this_property": ["The learned potential PET-OMat, first guess at the structure, which DFT may not use (22 atoms): 12 s on 4 vCPUs (AMD EPYC).", "The learned potential PET-OMat, screening and relaxations of candidate slabs, 5 runs: from 9 s (at most 96 atoms) to 4.4 min (at most 96 atoms, 13 faces) on 16 vCPUs, summing to 7.7 min.", "r²SCAN+rVV10 relaxation in a fixed cell, 4 runs (spin-polarised, cell with vacuum): from 3.0 min (22 atoms, 45 k-points, 5 steps) to 16 min (44 atoms, 18 k-points, 8 steps) on 16 vCPUs (AMD EPYC), summing to 28 min.", "r²SCAN+rVV10 relaxation in a fixed cell (110 atoms, 6 k-points, spin-polarised, cell with vacuum, 6 steps): 4.2 min on 32 vCPUs (AMD EPYC).", "r²SCAN+rVV10 single point, 9 runs (spin-polarised): from 96 s (22 atoms, 312 k-points) to 7.4 min (22 atoms, 372 k-points) on 16 vCPUs, summing to 44 min.", "Together these used 24 vCPU-hours.", "These runs were for 5 cuts of its faces together."]}}